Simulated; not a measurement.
{"formula": "BaCu2Ge2O7", "space_group": "Pnma", "property": "magnetic ground state among collinear orders", "method": {"name": "r²SCAN+U (U = 3 eV on Cu)", "program": "dft", "known_error": "It can choose the wrong order, or give one to a crystal that really has none, and on three antiferromagnets of divalent Cu in our tests, r²SCAN with a U made the strongest coupling 1.3 to 1.9 times the measured one. Its competing phases and elements may have used one too. Put on one zero, their energies agreed within 0.13 meV per atom in nine of ten, but about one magnetic run in fifty ended in another state."}, "notes": ["The moments are spins alone, and a site's is that within a sphere whose radius is about 0.4 of its atom's shortest bond.", "A label such as O2 counts that element's sites, in the structure's order.", "In our tests on ten oxides and oxychlorides of divalent Cu, the gap in r²SCAN with a U missed measured ones by 0.4 eV on average, and was from 1.0 too narrow to 0.4 too wide."], "caution": "Some of these results are doubtful; see the notes after them.", "values": {"magnetic_order": "antiferromagnetic", "kind_of_order_is_decided_in_this_method": true, "net_moment_μB_per_formula_unit": 0.0, "site_moments_μB": {"Cu": [0.68, -0.68], "O2": [0.07, -0.07], "O4": [0.07, -0.07]}, "list_of_orders": [{"order": "the ground state's order (spins opposed in all of the Cu–Cu pairs at 3.54 Å, all at 3.61 Å and all at 6.58 Å)", "energy_meV_per_magnetic_atom": -34}, {"order": "spins opposed in all of the Cu–Cu pairs at 3.54 Å, none at 3.61 Å and all at 6.58 Å", "energy_meV_per_magnetic_atom": -33}, {"order": "spins opposed in all of the Cu–Cu pairs at 3.54 Å, half at 3.61 Å and half at 6.58 Å", "energy_meV_per_magnetic_atom": -33}, {"order": "spins opposed in all of the Cu–Cu pairs at 3.54 Å, all at 3.61 Å and none at 6.58 Å", "energy_meV_per_magnetic_atom": -33}, {"order": "parallel spins", "energy_meV_per_magnetic_atom": 0}]}, "structure": {"cell": {"a": 7.064, "b": 13.4, "c": 7.055}, "sites": [["Ba", "4c", 0.0201, 0.25, 0.0512], ["Cu", "8d", 0.2171, 0.5048, 0.7967], ["Ge", "8d", 0.0085, 0.1303, 0.5268], ["O", "4c", 0.3976, 0.25, 0.9968], ["O", "8d", 0.0731, 0.1152, 0.7627], ["O", "8d", 0.1776, 0.5479, 0.5346], ["O", "8d", 0.1882, 0.1352, 0.3563]], "relaxed_in": "r²SCAN+U (U = 3 eV on Cu)", "starting_structure": "a measured one from the Crystallography Open Database"}, "measured": ["The measured magnetic order is antiferromagnetic, canted, with a weak ferromagnetic moment, down to 2 K, by SQUID magnetometry, on a polycrystal (Tsukada et al., arXiv:cond-mat/9902251, 1999).", "A real order can be non-collinear, or repeat over a longer distance than any of the few arrangements that are calculated."], "ground_state": {"method": "r²SCAN+U", "program": "dft", "energy_above_hull_meV_per_atom": 0}, "notes_on_the_results": {"notes": ["By their coarse meshes of k-points, the list's energies can be several meV off.", "Spins are opposed in all of the Cu–Cu pairs at 3.56 Å and in all at 3.59 Å.", "This is the lowest state found from 30 collinear starts. The list's distances and energies, per Cu, are from rougher runs with fewer k-points, on the structure relaxed from parallel spins. With the two compared states relaxed and with the full k-points, this state lies 35 meV per Cu below parallel spins. The list leaves out further states, from −33 up.", "The electrons with a U may settle in several states, and this is the lowest that a search found in this cell."]}}